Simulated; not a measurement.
{"formula": "CsK2LaCl6", "space_group": "R3", "property": "spin–orbit splittings at the band edges", "method": {"name": "r²SCAN with spin–orbit coupling", "program": "dft", "known_error": "In our tests on 11 semiconductors with no atom heavier than tellurium, r²SCAN's split-off energies were typically 5% under the measured ones (in Carrier and Wei, arXiv:cond-mat/0403409), while its gaps are usually too narrow, and its spin splittings have had only one test against measurement (Sakano et al., arXiv:1205.3005)."}, "notes": ["The bands, and so the gap, were made self-consistent with spin–orbit coupling, with no atom moved.", "Coordinates of k are in the reciprocal axes of the conventional cell.", "The remaining notes are on the crystal's structure and ground state.", "The gap of a halide in r²SCAN+rVV10 is typically 25 to 35% too narrow, by our tests."], "values": {"r²SCAN_gap_without_the_coupling_eV": 5.26, "r²SCAN_gap_with_the_coupling_eV": 5.17, "valence_top_at": "near k = (0.08, 0.37, 0.58)", "conduction_bottom_at": "near k = (0.25, −0.17, 0.67)", "valence_spin_splitting_meV": 20, "conduction_spin_splitting_meV": 5}, "structure": {"cell": {"a": 7.858, "c": 20.284}, "sites": [["Cs", "3a", 0, 0, 0], ["K", "3a", 0, 0, 0.2099], ["K", "3a", 0, 0, 0.7277], ["La", "3a", 0, 0, 0.5217], ["Cl", "9b", 0.0358, 0.3447, 0.1205], ["Cl", "9b", 0.0896, 0.712, 0.2789]], "relaxed_in": "r²SCAN+rVV10", "starting_structure": "a calculated one from the Alexandria database"}, "ground_state": {"method": "r²SCAN+rVV10", "program": "dft", "energy_above_hull_meV_per_atom": 72, "magnetic_order": "none"}, "notes_on_the_results": {"notes": ["Without the coupling, neither edge is a threefold level that lies clear of the other bands, so no split-off energy is given.", "Spins at the valence edge: the band's two branches lie 20 meV apart. The edge lies 0.164 Å⁻¹ from the zone-boundary point k = (0, 0.5, 1), where time reversal makes them meet, and 19 meV higher than the band there. The mean of the two branches is higher at the edge too, and without the coupling the edge already lies 0.18 Å⁻¹ from that point. So it has been moved by something besides the splitting, and no linear coefficient describes it. Close to that point the band's branches part by 2αk, with α of 0.16 eV Å roughly along [2 −3 −1], 0.05 roughly along [3 2 0], and next to nothing at right angles to both, which doesn't count as the edge's.", "Spins at the conduction edge: the band's two branches lie 4.5 meV apart. The edge is a valley away from the k-points at which time reversal makes them meet, so it has no linear coefficient."]}, "run_times": {"this_property": ["r²SCAN single point, 2 runs (10 atoms): 10 s (3×3×3 k-mesh) and 23 s (5×5×5 k-mesh) on 4 vCPUs (Intel Xeon).", "r²SCAN single point with band energies, 3 runs (10 atoms, 3×3×3 k-mesh): from 30 s (bands at 54 k-points) to 37 s (bands at 53 k-points) on 4 vCPUs (Intel Xeon), summing to 1.7 min.", "r²SCAN+SOC single point with band energies (10 atoms, 3×3×3 k-mesh, with a search for the band edges over many further k-points): 32 s on 16 vCPUs (Intel Xeon).", "Together these used 17 vCPU-minutes."]}}